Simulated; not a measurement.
{"material": "amorphous B₅₄C₄₆ at 1.868 g/cm³", "family": "covalent amorphous films", "design": {"base": "B", "second": "C", "second_percent": 46, "third": null, "third_percent": 0, "fourth": null, "fourth_percent": 0, "packing": 65}, "nominal_atomic_percent": {"B": 54.0, "C": 46.0}, "method": "One cell of this glass, which learned potentials quenched from the melt and DFT then relaxed. One cell's values scatter about the glass's. Springs hindered gas molecules from forming while it was hot, and where there is Si they also hinder any O from bonding to C or H. The density is an input. So fast a quench leaves far more dangling bonds than a real film has, and the composition may really crystallise or unmix. VASP then calculated the cells in r²SCAN+rVV10 at one k-point, without spin. A cell counts as relaxed if no force is over 0.15 eV/Å. A learned potential proposes how the ions follow a strain or a field, and directions in which it slides are pinned. That can leave one cell's modulus a fifth too high. The moduli are Voigt's averages, an upper bound. Neighbours are counted within 0.4 Å of the sum of their covalent radii but not across four-membered rings, and their means are over the atoms other than hydrogen. The mean bond length averages each kind of bond's median, and leaves out bonds to hydrogen. The formation energy is from the elements' crystals and molecules, whose runs had their own cutoff and k-meshes, with no correction. The electrons' responses are plain r²SCAN's. The spectrum is of independent electrons on a finer mesh, with the empty bands raised by HSE06's shift. The index is at 633 nm, from ε∞ in a finite field, with that spectrum's dispersion. A defect's absorption can pull a cell's index below √ε∞.", "check_against_measurements": {"summary": "Against measurements on deposited films, at their measured densities, this method's mean error, and its root-mean-square error in a change, were: Young's modulus 15% high and 31% (9 cases, and 4 with no value); index 31% high and 76% (10 cases, and 7 with no value); dielectric constant κ 4% low and 23% (13 cases, and 1 with no value). Over amorphous materials of all sorts, they were 1% high and 2% for 50 bond lengths, and 1% high and 13% for 53 coordination numbers. The index did no better than predicting no change. No formation energy or thermal conductivity was compared.", "properties": {"Young's modulus": {"bar": "missed, with an error in a change of 31%, against a bar of 22% and 143% for predicting no change", "least_change_taken_as_resolved": "37%"}, "dielectric constant κ": {"bar": "missed, with an error in a change of 23%, against a bar of 15% and 40% for predicting no change", "least_change_taken_as_resolved": "27%"}, "mean bond length": {"bar": "missed, with an error in a change of 2.7% among films, against a bar of 2% and 22% for predicting no change", "least_change_taken_as_resolved": "4%"}, "mean coordination number": {"bar": "missed, with an error in a change of 13% (15% among films), against a bar of 10% and 69% for predicting no change", "least_change_taken_as_resolved": "17%"}}, "failed": {"refractive index": "an error in a change of 76%, against a bar of 3.5% and 18% for predicting no change"}}, "atoms_in_the_cell": {"B": 54, "C": 46}, "density_g_per_cm3": 1.868, "youngs_modulus_gpa": 179.925, "mean_coordination": 3.84, "mean_bond_length_angstrom": 1.633, "formation_energy_ev_per_atom": 0.451, "pressure_gpa": -4.562, "bulk_modulus_gpa": 111.278, "shear_modulus_gpa": 73.109, "failures": [], "structure_from_the_learned_potential": {"cubic_cell_side_angstrom": 10.033, "positions_angstrom": {"B": [[5.547, 3.084, 0.173], [2.236, 9.358, 9.728], [5.974, 8.94, 10.026], [5.921, 4.285, 3.628], [9.636, 3.173, 8.68], [0.419, 9.74, 9.814], [2.173, 8.198, 6.637], [9.499, 4.471, 9.643], [3.959, 6.847, 8.781], [8.636, 5.989, 9.373], [1.961, 4.979, 0.699], [0.687, 9.35, 4.523], [6.788, 0.779, 5.652], [5.902, 7.342, 0.656], [6.136, 6.02, 5.417], [6.969, 6.449, 7.928], [7.359, 6.332, 2.48], [5.29, 5.948, 2.731], [2.299, 7.075, 9.409], [3.764, 5.054, 4.695], [8.74, 6.621, 6.113], [8.103, 1.821, 0.811], [5.848, 2.224, 5.21], [2.814, 9.195, 1.34], [5.528, 4.305, 7.295], [4.176, 5.884, 0.278], [9.487, 7.439, 8.581], [5.791, 7.565, 8.861], [9.284, 7.379, 0.348], [7.811, 8.779, 3.68], [0.486, 5.713, 2.02], [6.575, 4.515, 9.7], [3.966, 8.284, 7.107], [8.162, 8.708, 0.908], [6.246, 1.297, 0.273], [0.846, 8.314, 2.104], [0.199, 4.242, 1.281], [2.887, 2.855, 5.409], [6.181, 2.436, 7.612], [3.035, 1.934, 0.254], [6.744, 6.215, 9.652], [3.159, 7.488, 1.448], [1.01, 3.676, 9.938], [2.602, 8.344, 8.391], [7.676, 6.939, 0.941], [3.69, 0.36, 0.461], [1.337, 4.329, 4.03], [0.617, 1.24, 9.103], [1.112, 7.311, 8.06], [6.717, 4.019, 1.249], [7.749, 9.485, 9.34], [0.679, 1.114, 0.866], [7.183, 0.525, 3.148], [8.115, 1.207, 8.187]], "C": [[1.258, 9.594, 1.149], [4.731, 6.928, 7.511], [6.636, 4.962, 2.459], [1.533, 2.209, 9.974], [1.776, 9.373, 5.685], [3.816, 0.783, 6.378], [5.084, 5.569, 4.283], [0.562, 6.828, 4.213], [0.207, 6.753, 5.656], [0.484, 7.063, 1.273], [0.886, 1.76, 4.155], [9.193, 8.811, 9.572], [7.615, 1.024, 9.662], [3.987, 3.22, 0.364], [7.589, 7.187, 3.781], [8.423, 6.78, 7.638], [1.965, 1.694, 5.078], [9.54, 1.822, 8.202], [4.627, 6.759, 1.522], [9.429, 1.727, 1.743], [4.056, 2.196, 6.211], [1.169, 7.005, 6.577], [5.175, 0.174, 0.371], [5.798, 5.883, 6.973], [8.297, 9.532, 2.336], [5.26, 2.976, 6.488], [7.277, 9.948, 4.548], [0.641, 8.11, 3.65], [4.606, 9.76, 6.974], [6.887, 1.046, 7.227], [5.956, 2.737, 3.786], [0.164, 0.59, 3.817], [2.616, 4.245, 4.886], [0.791, 5.655, 3.509], [7.555, 6.591, 5.041], [2.481, 0.527, 5.712], [6.133, 3.575, 8.632], [0.671, 3.019, 3.48], [6.693, 2.467, 1.417], [3.441, 4.474, 0.433], [9.291, 0.595, 2.692], [5.937, 9.944, 7.56], [0.002, 2.998, 2.26], [6.483, 1.924, 2.79], [6.502, 8.971, 8.474], [1.885, 6.594, 0.816]]}}, "structure_relaxed_by_dft": {"cubic_cell_side_angstrom": 10.033, "positions_angstrom": {"B": [[5.489, 3.057, 0.407], [2.223, 9.374, 9.74], [6.058, 8.944, 0.033], [5.995, 4.313, 3.686], [9.754, 3.269, 8.555], [0.409, 9.744, 9.766], [2.002, 8.197, 6.761], [9.5, 4.494, 9.634], [3.838, 6.682, 8.79], [8.594, 5.99, 9.448], [1.898, 4.937, 0.665], [0.622, 9.362, 4.599], [6.743, 0.715, 5.691], [5.931, 7.304, 0.637], [6.186, 6.062, 5.368], [7.018, 6.398, 7.937], [7.324, 6.362, 2.512], [5.32, 5.962, 2.712], [2.175, 6.822, 9.366], [3.815, 5.045, 4.636], [8.79, 6.62, 6.082], [8.131, 1.811, 0.82], [5.613, 2.06, 5.182], [2.842, 9.223, 1.297], [5.301, 4.518, 6.867], [4.159, 5.773, 0.319], [9.464, 7.417, 8.579], [5.888, 7.555, 8.842], [9.278, 7.399, 0.344], [7.833, 8.794, 3.703], [0.771, 5.763, 1.92], [6.422, 4.42, 9.747], [3.93, 8.29, 7.287], [8.101, 8.723, 0.909], [6.251, 1.395, 0.262], [0.749, 8.389, 2.119], [0.246, 4.273, 1.255], [3.032, 2.766, 5.193], [6.029, 2.477, 7.712], [2.968, 1.925, 0.174], [6.748, 6.107, 9.645], [3.217, 7.509, 1.453], [0.972, 3.672, 9.87], [2.494, 8.268, 8.452], [7.698, 6.898, 0.942], [3.713, 0.353, 0.28], [1.421, 4.324, 3.988], [0.537, 1.286, 9.047], [1.09, 7.229, 8.073], [6.706, 3.996, 1.314], [7.771, 9.523, 9.311], [0.689, 1.128, 0.821], [7.303, 0.571, 3.274], [8.064, 1.326, 8.138]], "C": [[1.287, 9.615, 1.189], [4.705, 6.95, 7.605], [6.627, 4.96, 2.48], [1.495, 2.197, 9.887], [1.643, 9.376, 5.803], [3.784, 0.72, 6.385], [5.117, 5.602, 4.264], [0.648, 6.799, 4.193], [0.256, 6.666, 5.632], [0.489, 7.145, 1.267], [0.911, 1.766, 4.135], [9.193, 8.819, 9.552], [7.647, 1.093, 9.618], [3.92, 3.149, 0.505], [7.557, 7.251, 3.797], [8.418, 6.782, 7.579], [2.033, 1.644, 5.006], [9.486, 1.908, 8.113], [4.634, 6.729, 1.499], [9.462, 1.735, 1.723], [4.24, 2.115, 5.954], [1.206, 6.886, 6.566], [5.198, 0.185, 0.311], [5.766, 5.957, 6.947], [8.309, 9.543, 2.366], [5.068, 3.1, 6.726], [7.318, 9.928, 4.64], [0.594, 8.132, 3.698], [4.535, 9.741, 7.044], [6.738, 1.12, 7.254], [6.069, 2.755, 3.911], [0.153, 0.612, 3.836], [2.717, 4.178, 4.785], [1.004, 5.695, 3.45], [7.616, 6.583, 5.039], [2.456, 0.504, 5.747], [6.208, 3.175, 9.016], [0.69, 3.034, 3.47], [6.76, 2.435, 1.539], [3.408, 4.422, 0.53], [9.304, 0.621, 2.699], [5.884, 9.942, 7.564], [0.028, 3.038, 2.25], [6.611, 1.948, 2.92], [6.534, 8.996, 8.459], [1.906, 6.677, 0.862]]}}, "run_times": ["melt and quenches on learned NEPs in LAMMPS, and an anneal on PET-MAD-S 1.6, 6 runs (100 atoms): 2,690 to 4,385 s each on 4 vCPUs (AMD EPYC, Intel Xeon).", "r²SCAN+rVV10 relaxation in VASP, 6 runs (100 atoms): 387 to 1,608 s each on 16 vCPUs (AMD EPYC, Intel Xeon).", "r²SCAN response to a field in VASP, 2 runs (100 atoms): 1,135 to 1,596 s each on 16 vCPUs (AMD EPYC).", "r²SCAN+rVV10 force constants in VASP, 2 runs (100 atoms): 269 to 776 s each on 16 vCPUs (AMD EPYC, Intel Xeon).", "r²SCAN+rVV10 elastic constants in VASP, 6 runs (100 atoms): 573 to 1,009 s each on 16 vCPUs (AMD EPYC, Intel Xeon).", "HSE06 levels in VASP, 4 runs (100 atoms): 57 to 96 s each on 16 vCPUs (AMD EPYC).", "r²SCAN optical spectrum in VASP, 4 runs (100 atoms): 208 to 473 s each on 16 vCPUs (AMD EPYC, Intel Xeon).", "r²SCAN response to a field in VASP, with no result, 2 runs: 30 to 3,480 s each on 16 vCPUs (AMD EPYC, Intel Xeon)."]}